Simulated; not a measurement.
{"formula": "Pb2Te3", "space_group": "C2/c", "property": "point defect", "of": {"defect": "Te vacancy", "site": ["Te", "8f", 0.166, 0.4003, 0.4332]}, "method": {"name": "HSE06 supercell at one k-point, with the atoms held where r²SCAN+rVV10 left them after a search in PBEsol, and corrected for its size", "program": "VASP 6.6.1, with our DFT code for the band gap and the permittivities, and pydefect 0.10.1 for the correction", "known_error": "Seven anion vacancies' levels were 0.5 eV from measured ones on average."}, "notes": ["The remaining notes are on the crystal's structure and ground state.", "The ground state's two gaps alone don't show whether spin–orbit coupling has inverted the bands.", "Without spin–orbit coupling, the gap in r²SCAN+rVV10 of a compound of Pb, Bi or Po can be far wider than the real one, as it is in PbTe and Bi₂Te₃.", "With spin–orbit coupling a gap in r²SCAN+rVV10 is usually too narrow, unless the bands are inverted, so it needn't be nearer the real one than the gap without."], "caution": "Some of these results are doubtful; see the notes after them.", "values": {"host_band_gap_eV": 0.82, "stable_charges": [0], "transition_levels": []}, "structure": {"cell": {"a": 10.851, "b": 6.929, "c": 9.531, "beta": 108.24}, "sites": [["Pb", "8f", 0.1175, 0.1962, 0.1204], ["Te", "4e", 0, 0.8515, 0.25], ["Te", "8f", 0.166, 0.4003, 0.4332]], "relaxed_in": "r²SCAN+rVV10", "starting_structure": "a calculated one from the Alexandria database"}, "ground_state": {"method": "r²SCAN+rVV10", "program": "our DFT code", "energy_above_hull_meV_per_atom": 78, "magnetic_order": "none"}, "notes_on_the_results": {"notes": ["Charges from +2 to −2 were calculated, in a supercell of 50 atoms whose images lie 11.7 Å apart. There, at one mean-value k-point, away from Γ, VASP relaxed 16 defect structures with PBEsol, and then, with r²SCAN+rVV10, the best at each charge that the defect held. A relaxation stops, often at its first step in the second functional, once it is predicted to gain under 4 meV more in the first or 8 meV in the second, and that gain is counted. One that runs out of steps may have up to 50 meV left. The size correction (after Kumagai and Oba) uses a static permittivity taken as 48 to 128 by axis. In our DFT code's perturbation theory with r²SCAN a polar vibration is too near zero in frequency to fix the permittivity, and that vibration is taken as real and very soft. Of two sites it is on the one that is lowest at a charge of 0, by 0.05 eV in PBEsol. Its other charges were started only there, and on another site its levels may differ.", "VASP then ran HSE06 on two of the defect's structures and on the perfect cell, with the atoms held. Those are the states that were stable in r²SCAN or might become so, and the hybrid hasn't tested any other charge. The valence-band top is the perfect cell's highest level, moved by r²SCAN's step from its k-point to the true top, and the gap of 0.8 eV is HSE06's by our DFT code. These values leave out spin–orbit coupling, which narrows the ground state's gap by 0.33 eV.", "The defect is neutral at every Fermi level, with no level found in the gap. No positive state was found to be stable in the gap. No negative state was found to be stable in the gap (though the crossing (0/−2) lies only 0.01 eV inside the conduction band).", "Counting from the valence-band top, the study from r²SCAN+rVV10's energies, in the same gap, has (0/−2) unsettled at 0.78 eV.", "At a charge of 0, its nearest Te (at first 2.80 Å away) moves about 0.35 Å inwards, and its 3 nearest Pb (at first 3.19 to 3.28 Å away) move by up to 0.2 Å outwards and 0.6 Å inwards.", "At a charge of −1 and −2 at least one starting structure didn't settle, or rearranged the whole cell, and is left out."]}, "run_times": {"this_property": ["Our DFT code, r²SCAN single point, 2 runs (10 atoms): 8 s (30 k-points) and 19 s (120 k-points) on 4 vCPUs (AMD EPYC).", "Our DFT code, r²SCAN single point with band energies, 3 runs (10 atoms, 72 k-points): from 9 s (bands at 44 k-points) to 14 s (bands at 130 k-points) on 16 vCPUs (AMD EPYC), summing to 32 s.", "Our DFT code, r²SCAN single point with band energies (10 atoms, 72 k-points, bands at 21 k-points): 14 s on 4 vCPUs (AMD EPYC).", "Our DFT code, HSE06 single point with band energies (10 atoms, 48 k-points, bands at 9 k-points): 3.7 min on 16 vCPUs (AMD EPYC).", "Our DFT code, r²SCAN single point with band energies (10 atoms, 63 k-points, bands at 4 k-points): 14 s on 4 vCPUs (AMD EPYC).", "Our DFT code, r²SCAN DFPT Γ-point phonons, permittivity and Born charges with their ground state (10 atoms, 120 k-points, further k-points of its own for the field's response): 3.3 min on 16 vCPUs (AMD EPYC).", "Our DFT code, r²SCAN DFPT Γ-point phonons with their ground state (10 atoms, 486 k-points): 3.8 min on 16 vCPUs (AMD EPYC).", "pydefect, finite-size charge corrections, 14 runs: 2 to 3 s each on 4 vCPUs, summing to 34 s.", "Its runs, timed or not, include those on the perfect crystal, and the semilocal search for the defect's structures."]}}